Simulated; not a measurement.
{"formula": "Fe3O4", "space_group": "Imma", "property": "phonon spectrum", "method": {"name": "harmonic phonons by finite displacements in r²SCAN+U", "program": "Our DFT code for the forces and phonopy 4.13 for the interpolation, with our own scripts for the force constants and sums", "known_error": "In our tests of r²SCAN, 11 of 136 crystals with a measured structure had an imaginary mode, and in 7 crystals whose lowest mode was at 20i to 73i cm⁻¹, VASP's lay within 9 cm⁻¹ of it."}, "notes": ["The force constants are from frozen waves at 5 distinct wavevectors, on a superlattice that is at least 11 Å across.", "The LO–TO splitting is from Born charges and ε∞ found by perturbation theory in our DFT code with PBEsol+U, on the crystal as relaxed in PBEsol+U, so the longitudinal modes and the highest frequency are less sure than the rest.", "The zone's boundary is listed only where a wave doubles the cell.", "The forces are those of its calculated ferrimagnetic order at 0 K.", "The dispersion's lines are in the reciprocal axes of the conventional cell, and run from Γ up to the wave that doubles the primitive cell. A point with * is interpolated, which is least sure for the lowest branches, and can make a real mode imaginary. At ζ = 0 the longitudinal modes have their shift for that direction.", "A negative frequency is an imaginary one.", "Wavevectors q are in the reciprocal axes of the conventional cell.", "The remaining notes are on the crystal's structure and ground state.", "In our tests on oxides, the gap in r²SCAN with a U missed measured ones by 0.5 eV on average, and was about as often too wide as too narrow.", "r²SCAN+U can choose the wrong magnetic order, or give one to a crystal that really has none."], "caution": "Some of these results are doubtful; see the notes after them.", "structure": {"cell": {"a": 5.914, "b": 5.979, "c": 8.506}, "sites": [["Fe", "4a", 0, 0, 0], ["Fe", "4c", 0.25, 0.25, 0.25], ["Fe", "4e", 0, 0.25, 0.6309], ["O", "8h", 0, 0.0041, 0.2382], ["O", "8i", 0.2358, 0.25, 0.9982]], "relaxed_in": "r²SCAN+U (U = 2.5 eV on Fe)", "starting_structure": "a calculated one from the Materials Project"}, "values": {"has_imaginary_modes": null, "most_imaginary_frequency_cm-1": null, "most_imaginary_at": null, "highest_frequency_cm-1": null, "optical_frequencies_at_gamma_cm-1": null, "frequencies_at_zone_boundary_cm-1": null, "dispersion_cm-1": null, "density_of_states": null, "mean_frequency_cm-1": null, "zero_point_energy_meV_per_atom": null, "vibrational_entropy_J_per_K_mol_atoms": null, "isochoric_heat_capacity_J_per_K_mol_atoms": null}, "measured": ["The measured heat capacity is 21.56 J/(K·mol of atoms), at 298 K, for the crystal whose published structure has space group Fd-3m (assessed by Robie and Hemingway, U.S. Geological Survey Bulletin 2131, 1995).", "The measured standard entropy is 20.91 J/(K·mol of atoms), at 298.15 K, from a thermochemical table, for the crystal whose published structure has space group Fd-3m (quoted by the CRC Handbook of Chemistry and Physics, 2000).", "The measured highest Raman-active phonon that isn't an LO mode is 670 cm⁻¹, at 150 K, by Raman scattering, on a single crystal, for the crystal whose published structure has space group Fd-3m (Gasparov et al., arXiv:0907.1424, 2009).", "A measured heat capacity is at constant pressure, and so tends to lie above one at constant volume. It also includes any share of the spins and of the conduction electrons.", "A measured entropy includes any share of the spins and of the conduction electrons, and what expansion adds, which a value at a fixed volume leaves out.", "A measured frequency includes anharmonicity, which a harmonic one leaves out, and a mode that the measurement doesn't see can lie higher."], "ground_state": {"method": "r²SCAN+U", "program": "our DFT code", "energy_above_hull_meV_per_atom": 0, "magnetic_order": "ferrimagnetic"}, "notes_on_the_results": {"notes": ["There are imaginary modes at 5 of the 5 wavevectors that were calculated. The lowest calculated mode is 1028i cm⁻¹ at the zone-boundary point q = (0, 0, 1). It has 65% of its kinetic energy on O and 35% on Fe. O moves furthest. So the crystal, as calculated, would distort at 0 K.", "The optical frequencies at Γ are without the shift of the longitudinal modes, which takes none above the highest.", "The sums over the modes don't count as values, since they need every mode to be real. With every imaginary mode, which is 5.5% of all, taken as a real one of the same size, the sums over the zone give a mean frequency of 354 cm⁻¹, a zero-point energy of 65.8 meV per atom, and at 298 K an entropy of 18.1 and a heat capacity of 19.3 J/(K·mol of atoms).", "With a Hubbard U, so large an imaginary mode probably means that the electrons' calculated state is itself unstable, or nearly so, to an order of charges or orbitals that its cell or symmetry leaves out. It then doesn't show that the real crystal distorts. So none of its frequencies counts as a value."]}, "run_times": {"this_property": ["Our DFT code, r²SCAN+U single point, 56 runs (spin-polarised): from 21 s (14 atoms, 384 k-points) to 29 min (28 atoms, 192 k-points) on 16 vCPUs, summing to 7.2 h.", "Our DFT code, r²SCAN+U single point, 9 runs (28 atoms, 192 k-points, spin-polarised): 9.5 to 28 min each on 32 vCPUs, summing to 3.1 h.", "Our DFT code, r²SCAN+U single point, with its SCF unconverged, 4 runs (28 atoms, 192 k-points, spin-polarised): 16 to 37 min each on 16 vCPUs (AMD EPYC), summing to 1.8 h.", "Our DFT code, PBEsol+U single point, 5 runs (14 atoms, spin-polarised): from 4 s (48 k-points, light settings) to 27 s (384 k-points) on 4 vCPUs (AMD EPYC), summing to 52 s.", "Our DFT code, PBEsol+U search for the lowest filling of the orbitals, 2 runs (14 atoms, 16 k-points, spin-polarised, light settings): 3 to 17 s each on 4 vCPUs (AMD EPYC).", "Our DFT code, PBEsol+U relaxation, 2 runs (14 atoms, spin-polarised): 18 s (300 k-points, 2 steps) and 1.9 min (5×5×5 k-mesh, 10 steps) on 16 vCPUs (AMD EPYC).", "Our DFT code, PBEsol+U single point with band energies (14 atoms, 300 k-points, bands at 154 k-points, spin-polarised): 32 s on 16 vCPUs (Intel Xeon).", "Our DFT code, PBEsol+U single point with band energies (14 atoms, 300 k-points, bands at 16 k-points, spin-polarised): 18 s on 4 vCPUs (AMD EPYC).", "Our DFT code, PBEsol+U DFPT permittivity and Born charges with their ground state (14 atoms, 300 k-points, 1,200-point k-mesh for the field's response in a reduced basis, spin-polarised): 10 min on 16 vCPUs (AMD EPYC).", "phonopy, phonon spectrum and thermal properties from given force constants (14 atoms): 27 s on 4 vCPUs (Intel Xeon).", "phonopy, phonon density of states from given force constants (14 atoms): 12 s on 4 vCPUs (Intel Xeon).", "phonopy, phonon dispersion from given force constants (14 atoms): 1 s on 4 vCPUs (Intel Xeon).", "Together these used 247 vCPU-hours."]}}